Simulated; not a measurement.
{"material": "amorphous As₃₁Ge₁₄Te₅₅", "family": "selector and phase-change alloys", "design": {"base": "Te", "second": "As", "second_percent": 31, "third": "Ge", "third_percent": 14, "fourth": null, "fourth_percent": 0}, "nominal_atomic_percent": {"As": 31.0, "Ge": 14.0, "Te": 55.0}, "method": "One cell of this glass, which learned potentials quenched from the melt and DFT then relaxed. One cell's values scatter about the glass's. The melts were cooled under a load, which was chosen to bring six trial glasses near their measured densities. So fast a quench leaves more disorder than a real glass has, and the composition may really crystallise or unmix. VASP then calculated the cells in r²SCAN+rVV10 at one k-point, without spin. A cell counts as relaxed if no force is over 0.15 eV/Å. A learned potential proposes how the ions follow a strain or a field, and directions in which it slides are pinned. That can leave one cell's modulus a fifth too high. The moduli are Voigt's averages, an upper bound. Neighbours are counted within 0.4 Å of the sum of their covalent radii but not across four-membered rings, and their means are over the atoms. The mean bond length averages each kind of bond's median. The formation energy is from the elements' crystals and molecules, whose runs had their own cutoff and k-meshes, with no correction. The electrons' responses are plain r²SCAN's. The spectrum is of independent electrons on a finer mesh, with the empty bands raised by HSE06's shift. Tauc's line is fitted where α is 100,000 to 400,000 per cm. The index is at 1550 nm, from that spectrum alone. The index leaves out the defects' absorption, below the Tauc gap or under 0.25 eV in r²SCAN. A nearly gapless cell's index can be a fifth from the others'.", "check_against_measurements": {"summary": "Against measurements on chalcogenide films and glasses, this method's mean error, and its root-mean-square error in a change, were: density 3% low and 4% (32 cases, and 1 with no value); Young's modulus 14% low and 20% (32 cases); index 7% high and 11% (18 cases); dielectric constant κ 4% high and 24% (8 cases, and 2 with no value); Tauc gap 22% low and 29% (27 cases). Over amorphous materials of all sorts, they were 1% high and 2% for 50 bond lengths, and 1% high and 13% for 53 coordination numbers. Between like materials the Tauc gap did no better than predicting no change. There were too few cases to judge dielectric constant κ. No formation energy or thermal conductivity was compared.", "properties": {"density": {"bar": "met", "least_change_taken_as_resolved": "10%"}, "Young's modulus": {"bar": "missed, with an error in a change of 20%, against a bar of 13% and 44% for predicting no change", "least_change_taken_as_resolved": "22%"}, "refractive index": {"bar": "missed, with an error in a change of 11%, against a bar of 3.5% and 22% for predicting no change", "least_change_taken_as_resolved": "13%"}, "mean bond length": {"bar": "missed, with an error in a change of 2.7% among films, against a bar of 2% and 22% for predicting no change", "least_change_taken_as_resolved": "4%"}, "mean coordination number": {"bar": "missed, with an error in a change of 13% (15% among films), against a bar of 10% and 69% for predicting no change", "least_change_taken_as_resolved": "17%"}}, "failed": {"Tauc gap, between like materials": "an error in a change of 29%, against a bar of 9% and 24% for predicting no change"}}, "atoms_in_the_cell": {"As": 32, "Ge": 14, "Te": 56}, "density_g_per_cm3": 5.261, "youngs_modulus_gpa": 18.378, "mean_coordination": 2.627, "mean_bond_length_angstrom": 2.634, "formation_energy_ev_per_atom": 0.095, "bulk_modulus_gpa": 14.408, "shear_modulus_gpa": 7.138, "failures": [], "structure_from_the_learned_potential": {"cubic_cell_side_angstrom": 14.736, "positions_angstrom": {"As": [[9.162, 3.855, 1.836], [11.525, 5.085, 3.869], [11.674, 11.481, 11.778], [4.667, 3.111, 8.491], [1.379, 12.297, 13.67], [8.865, 11.463, 3.261], [1.415, 4.292, 6.842], [12.153, 12.408, 5.494], [9.548, 10.841, 10.685], [5.208, 10.357, 3.873], [12.357, 7.34, 4.618], [7.692, 13.248, 2.056], [10.395, 6.648, 0.831], [2.899, 7.752, 4.368], [7.882, 0.794, 10.387], [14.634, 6.899, 5.444], [0.076, 14.379, 13.309], [6.856, 8.057, 0.094], [9.848, 12.33, 8.713], [7.96, 5.261, 3.555], [1.571, 2.716, 8.696], [14.515, 5.901, 7.746], [8.712, 2.479, 12.016], [10.31, 11.063, 6.65], [6.526, 11.451, 6.546], [2.452, 4.576, 3.414], [7.582, 4.418, 10.945], [4.865, 1.422, 6.627], [2.707, 10.207, 3.961], [14.332, 11.312, 0.321], [12.596, 4.348, 7.407], [5.704, 8.333, 8.727]], "Ge": [[13.758, 5.045, 10.745], [3.685, 6.065, 10.104], [6.459, 11.865, 0.487], [0.891, 3.742, 1.748], [10.817, 2.7, 10.77], [5.506, 8.114, 12.777], [14.584, 9.182, 6.367], [1.54, 13.018, 9.953], [8.553, 12.329, 5.503], [1.427, 0.66, 0.38], [1.823, 8.686, 12.422], [4.196, 9.97, 9.883], [13.823, 7.6, 0.059], [7.416, 1.341, 3.71]], "Te": [[13.434, 10.392, 4.372], [12.913, 9.178, 8.497], [10.791, 0.525, 9.257], [4.514, 10.483, 12.41], [13.53, 5.254, 1.177], [3.691, 5.498, 7.232], [0.1, 12.798, 2.391], [9.537, 4.821, 5.632], [11.222, 12.587, 14.119], [5.234, 13.798, 13.927], [1.735, 4.274, 10.839], [13.405, 3.51, 4.755], [4.273, 3.002, 2.359], [3.015, 6.679, 1.958], [8.572, 6.372, 13.68], [13.737, 2.177, 8.467], [8.679, 0.129, 6.167], [3.479, 6.511, 13.094], [10.28, 1.546, 2.784], [11.205, 12.687, 3.014], [3.047, 13.482, 1.135], [2.339, 10.04, 6.564], [2.469, 1.317, 5.522], [5.748, 3.244, 4.912], [3.929, 12.456, 9.102], [0.011, 1.361, 2.432], [5.32, 3.59, 12.018], [2.531, 2.998, 14.485], [12.731, 13.589, 10.495], [0.023, 13.297, 7.819], [5.211, 1.124, 10.715], [14.036, 7.437, 12.182], [11.151, 7.482, 6.992], [8.24, 10.228, 14.171], [0.252, 11.239, 11.313], [4.632, 10.131, 1.268], [5.723, 13.949, 3.61], [11.614, 8.955, 0.48], [7.266, 2.291, 1.013], [2.091, 8.341, 9.671], [10.562, 8.481, 10.336], [7.197, 12.651, 8.819], [7.916, 13.457, 11.994], [13.05, 2.683, 12.168], [1.009, 9.114, 0.962], [9.974, 0.302, 13.706], [5.471, 7.927, 4.832], [10.776, 5.003, 9.62], [7.224, 7.836, 10.799], [7.202, 3.842, 8.36], [11.227, 1.333, 5.393], [1.708, 0.449, 11.438], [9.037, 7.571, 2.867], [7.756, 9.243, 7.259], [2.019, 13.347, 5.887], [11.877, 2.212, 14.735]]}}, "structure_relaxed_by_dft": {"cubic_cell_side_angstrom": 14.937, "positions_angstrom": {"As": [[9.001, 3.911, 1.59], [11.554, 5.32, 4.016], [12.051, 12.007, 11.801], [4.773, 2.996, 8.457], [1.29, 12.467, 13.879], [9.263, 11.569, 3.264], [1.62, 4.361, 6.834], [12.359, 12.732, 5.606], [9.86, 11.305, 10.794], [5.239, 10.374, 4.033], [12.475, 7.554, 4.771], [7.953, 13.279, 2.048], [10.548, 6.572, 0.718], [3.095, 7.548, 4.585], [7.79, 0.727, 10.931], [14.871, 7.131, 5.349], [14.855, 14.519, 13.55], [7.19, 8.041, 14.752], [10.06, 12.663, 8.72], [7.868, 5.371, 3.344], [1.631, 2.846, 8.797], [0.181, 6.193, 7.672], [8.687, 2.529, 12.425], [10.562, 11.274, 6.714], [6.701, 11.685, 6.568], [2.412, 4.435, 3.508], [7.607, 4.365, 11.088], [4.954, 1.348, 6.581], [2.752, 9.969, 4.11], [14.571, 11.342, 0.441], [13.071, 4.763, 7.675], [5.566, 8.721, 8.428]], "Ge": [[13.73, 5.28, 10.821], [3.781, 5.97, 10.459], [6.666, 11.866, 0.544], [0.832, 3.691, 1.814], [10.715, 2.82, 11.009], [5.673, 8.022, 12.76], [14.748, 9.397, 6.402], [1.625, 13.252, 10.197], [8.786, 12.451, 5.492], [1.21, 0.641, 0.496], [2.025, 8.759, 12.568], [4.256, 10.183, 9.994], [14.089, 7.546, 0.05], [7.692, 1.178, 3.499]], "Te": [[13.606, 10.725, 4.404], [13.076, 9.35, 8.63], [10.837, 0.732, 9.391], [4.739, 10.434, 12.521], [13.717, 5.282, 1.322], [4.056, 5.3, 7.269], [0.651, 12.606, 2.567], [9.371, 5.104, 5.497], [11.606, 12.851, 14.278], [5.489, 13.815, 14.087], [1.401, 4.46, 10.872], [13.26, 3.737, 5.21], [4.287, 2.89, 2.372], [3.053, 6.578, 2.144], [8.92, 6.534, 13.518], [14.031, 2.381, 8.501], [8.646, 0.126, 6.084], [3.589, 6.504, 13.262], [10.58, 2.258, 2.989], [11.341, 13.193, 3.193], [2.963, 13.924, 1.489], [2.315, 10.265, 6.671], [2.515, 1.312, 5.617], [5.941, 3.023, 4.716], [4.077, 12.753, 9.445], [14.756, 1.41, 2.587], [5.181, 3.626, 12.201], [2.286, 2.941, 14.67], [12.875, 14.257, 10.676], [0.148, 13.589, 8.02], [5.17, 1.004, 11.267], [14.371, 7.51, 12.354], [11.338, 7.678, 7.139], [8.392, 10.323, 14.203], [0.521, 11.32, 11.588], [4.819, 10.228, 1.417], [5.941, 13.974, 3.541], [11.87, 8.858, 0.519], [7.246, 2.146, 0.944], [2.258, 8.418, 9.822], [10.781, 8.922, 10.622], [7.375, 12.997, 8.752], [7.789, 13.482, 12.441], [13.062, 2.934, 12.3], [1.03, 9.129, 0.938], [10.179, 0.299, 14.097], [5.674, 7.925, 4.938], [10.254, 4.966, 9.685], [6.637, 7.319, 10.365], [7.384, 3.561, 8.561], [11.053, 1.426, 5.821], [1.621, 0.478, 11.725], [9.027, 7.629, 2.551], [7.889, 9.472, 7.366], [2.143, 13.508, 6.071], [11.907, 2.339, 14.895]]}}, "run_times": ["melt and quench on a learned NEP in LAMMPS, and an anneal on PET-MAD-S 1.6, 6 runs (98 to 102 atoms): 665 to 1,514 s each on 4 vCPUs (AMD EPYC, Intel Xeon).", "r²SCAN+rVV10 relaxation in VASP, 6 runs (98 to 102 atoms): 421 to 1,213 s each on 16 vCPUs (AMD EPYC, Intel Xeon).", "r²SCAN response to a field in VASP, 3 runs (98 to 102 atoms): 3,297 to 4,576 s each on 16 vCPUs (AMD EPYC, Intel Xeon).", "r²SCAN+rVV10 force constants in VASP, 3 runs (98 to 102 atoms): 560 to 1,035 s each on 16 vCPUs (AMD EPYC, Intel Xeon).", "r²SCAN+rVV10 elastic constants in VASP, 6 runs (98 to 102 atoms): 916 to 1,755 s each on 16 vCPUs (AMD EPYC, Intel Xeon).", "HSE06 levels in VASP, 4 runs (98 to 102 atoms): 194 to 280 s each on 16 vCPUs (AMD EPYC).", "r²SCAN optical spectrum in VASP, 4 runs (98 to 102 atoms): 483 to 870 s each on 16 vCPUs (AMD EPYC, Intel Xeon).", "r²SCAN response to a field in VASP, with no result: 10,605 s on 16 vCPUs (AMD EPYC)."]}